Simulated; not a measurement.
{"formula": "Ti2GaSi", "space_group": "Amm2", "property": "relaxed structure and formation energy", "method": {"name": "r²SCAN", "program": "dft", "known_error": "On alloys and other crystals with few anions or none in our tests, it missed measured formation enthalpies by 0.05 eV per atom and volumes by 1.5% on average. Its competing phases and elements may have used any of our builds. Put on one zero, their energies agreed within 0.13 meV per atom in nine of ten, but about one magnetic run in fifty ended in another state."}, "notes": ["A learned potential took the relaxation's first steps, and DFT finished it. No distortion of lower symmetry was looked for, except any that an order of spins or orbitals brings, so the crystal may be unstable against one.", "The hull is built from a list of measured and predicted phases of these elements, in the same method. Most of those were relaxed by a learned potential and then loosely by DFT, which in a few left the potential's cell as it was.", "In our tests the cohesive energies of 22 transition metals missed by 0.4 eV per atom on average, and a compound carries its elements' errors in proportion.", "The states at the Fermi level are averaged over about 0.1 eV.", "A label such as Ti1 counts that element's sites, in the structure's order.", "The formation energy is relative to ω-Ti (lower in r²SCAN than its usual form), α-Ga and diamond Si.", "Our list of phases has no other structure of this formula, so none was compared."], "structure": {"cell": {"a": 3.65, "b": 3.593, "c": 9.487}, "sites": [["Ti", "2a", 0, 0, 0], ["Ti", "2b", 0.5, 0, 0.2827], ["Ga", "2a", 0, 0, 0.7272], ["Si", "2b", 0.5, 0, 0.5555]], "relaxed_in": "r²SCAN", "before_relaxation": {"source": "a calculated one from the Alexandria database", "space_group": "Amm2", "cell": {"a": 3.674, "b": 3.592, "c": 9.55}, "sites": [["Ti", "2a", 0, 0, 0], ["Ti", "2b", 0.5, 0, 0.2841], ["Ga", "2a", 0, 0, 0.728], ["Si", "2b", 0.5, 0, 0.5556]]}}, "values": {"formation_energy_eV_per_atom": -0.644, "energy_above_hull_meV_per_atom": 43, "cohesive_energy_eV_per_atom": 4.86, "band_gap_eV": 0.0, "states_at_fermi_level_per_eV_per_atom": 0.51, "unenhanced_sommerfeld_coefficient_mJ_per_K2_per_mol_of_atoms": 1.21, "density_g_per_cm3": 5.17, "volume_Å3_per_atom": 15.55, "magnetic_order": "none", "dimensions_of_bonding": 3, "is_polar": true, "nearest_neighbours_Å": {"Ga–Si": 2.45, "Ti–Ga": 2.59, "Ti–Si": 2.59}, "neighbours": {"Ti1": "3 Ga (1 at 2.59 and 2 at 2.81 Å), 4 Si at 2.61 Å and 6 Ti (2 at 3.24 and 4 at 3.29 Å)", "Ti2": "3 Si (1 at 2.59 and 2 at 2.81 Å), 4 Ga at 2.61 Å and 6 Ti (2 at 3.24 and 4 at 3.29 Å)", "Ga": "2 Si at 2.45 Å and 7 Ti (1 at 2.59, 4 at 2.61 and 2 at 2.81 Å)", "Si": "2 Ga at 2.45 Å and 7 Ti (1 at 2.59, 4 at 2.61 and 2 at 2.81 Å)"}, "shortest_distances_of_other_pairs_Å": {"Ga–Ga": 3.59, "Si–Si": 3.59}, "lowest_mixture_of_other_formulas": [{"formula": "Ti5Si4", "space_group": "P4_12_12", "share_of_atoms": 0.45, "formation_energy_eV_per_atom": -0.819, "structure_is_from": "the Materials Project"}, {"formula": "Ti2Ga3", "space_group": "P4/m", "share_of_atoms": 0.417, "formation_energy_eV_per_atom": -0.507, "structure_is_from": "the Materials Project"}, {"formula": "Ti5Si3", "space_group": "P6_3/mcm", "share_of_atoms": 0.133, "formation_energy_eV_per_atom": -0.802, "structure_is_from": "the Materials Project"}], "energy_above_that_mixture_meV_per_atom": 43}, "notes_on_the_results": {"notes": ["No lower state came from starting with parallel or opposed spins."]}, "run_times": {"relaxation_and_ground_state": ["The learned potential PET-MAD, first guess at the structure, which DFT may not use (4 atoms): 15 s on 4 vCPUs (AMD EPYC).", "r²SCAN single point, 11 runs: from 11 s (4 atoms, 160 k-points, spin-polarised) to 33 s (8 atoms, 240 k-points, spin-polarised, light settings) on 4 vCPUs (Intel Xeon), summing to 3.4 min.", "r²SCAN relaxation (4 atoms, 576 k-points, 6 steps): 16 s on 4 vCPUs (Intel Xeon).", "r²SCAN relaxation (4 atoms, 3,600 k-points, 6 steps): 23 s on 16 vCPUs (Intel Xeon).", "r²SCAN single point with band energies (4 atoms, 756 k-points, bands at 550 k-points): 22 s on 4 vCPUs (Intel Xeon).", "Together these used 23 vCPU-minutes."]}}